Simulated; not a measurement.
{"film": "amorphous In–Ga–Zn oxide (In:Ga:Zn = 2:3:1)", "defect": "one H in an oxygen vacancy", "method": "Plane-wave PAW DFT in VASP 6.6.1, with the potentials In_d, Ga_d_GW, Zn, O and H, at 450 eV, in a periodic amorphous cell of about 72 metal atoms, made self-consistent at the one k-point (¼, ¼, ¼). Each run begins with a rough one in PBEsol, which in a charged cell gives a BRMIX warning, as it starts from neutral atoms. Every run is a single point at a structure that r²SCAN relaxed in our DFT code, in a cell that a learned potential had quenched. A defect's structure is a minimum from a search about one site. It needn't be the lowest there, nor its charge the stable one. The cell has one defect for about 100 O, and a uniform background cancels any charge. Its O are matched to the perfect film's by the least movement, which also names any vacant site, and a distance from the defect is from the nearest of that site and its H. r²SCAN and LAK are meta-GGAs, and HSE06 is a screened hybrid. A quadrupole coupling, as NMR sees it, is C_Q = eQV_zz/h, where V_zz is the largest principal value in size of the electric field gradient at the nucleus, with the atoms at rest and no spin. η is that tensor's asymmetry, from 0 to 1, and near 1 the sign of C_Q means little. Q is 2.85783 for ²H, −25.58 for ¹⁷O, 772 for ¹¹⁵In, 107 for ⁷¹Ga and 122 for ⁶⁷Zn, in mb (Pyykkö, Mol. Phys. 116, 1328, 2018), the last good to 8%. The cores are frozen, so their polarisation is left out. The atoms described are any H, any hydroxyl's O, the nearest metal to any H on metal and, where electrons are trapped, the nearby metal or pair of metals whose spheres gain most s electrons in r²SCAN. Beside an H, those must also match the metals that hold the electrons in our DFT code. If that leaves no O or no metal, the most changed one is added, which is that within 4 Å whose 1s level the defect moves most, up or down. In, Ga and Zn count as bonded to O within 2.65, 2.35 and 2.5 Å, and to H within 2.45, 2.2 and 2.25, and H to O within 1.3.", "film's_making": "The film is modelled by 8 cubic, periodic and stoichiometric cells of 174 atoms, with no surface and no hydrogen of their own. A learned potential cooled each from a melt, at 10 K/ps from 1,900 to 700 K, at no pressure. r²SCAN relaxed the cells to zero pressure, though a cube keeps a shear stress of about 1 GPa, and aged them: it put a vacancy (neutral, and +2) or a proton at each O, or a hydride beside each metal atom, relaxed, undid that and relaxed again, and kept any form that was over 0.04 eV lower with no O–O or metal–metal bond. A wider search can still find lower ones. A sputtered or ALD film isn't made so, and its structure may differ.", "known_errors": "Against PySCF's r²SCAN with all electrons in 11 small molecules, the gradients at In, Ga and Zn were on average 10 to 12% too small with the usual potentials, and 2 to 4% with semicore ones, which free the next s and p shells. With either they were about 4% too small at O, and 3% too large at H. In four cells of amorphous InGaZnO₄, semicore potentials raised In's by 10%, Ga's by 9% and Zn's by 4%. No value here is corrected for that. In five defects' cells with the usual potentials, a cutoff of 600 eV or four k-points moved an element's in r²SCAN by under 1% on average. No larger cell was tried, and no second code has repeated a film.", "lab_check": "Against seven measured couplings of Zn, Ga and O in crystalline oxides and hydroxides, r²SCAN's median miss was 20%, which misses our bar of 15%, LAK's 20% and HSE06's 18%. r²SCAN's were 20 to 26% too small at three Ga, 43% at the one Zn, and up to 17% too large at three O. With semicore potentials, which we tried afterwards, its median miss was 18%. We found none at In or H, or in a film.", "series": "Quadrupole couplings: single H atoms in oxygen vacancies in amorphous In–Ga–Zn oxide (In:Ga:Zn = 2:3:1)", "cell": {"name": "cell 1, site 82", "atoms_with_no_defect": "In24 Ga36 Zn12 O102", "side_Å": 13.03, "film's_density_g/cm³": 5.81}, "charge": "−1", "hydrogen_is": "H on metal", "metals_about_the_vacant_site_in_the_perfect_film": "In2GaZn", "atoms_within_4_Å_of_the_defect_or_described_below,_by_their_numbers_in_this_cell,_xyz_in_Å": "the vacant site: -1.51 2.92 -0.86; H 173: 0.00 0.00 0.00; In 1: -0.37 3.55 -0.05; Ga 30: 1.10 0.59 1.03; In 5: -3.19 2.74 -0.20; In 14: -2.01 -0.43 -0.32; Zn 63: 1.54 -1.39 -1.45; In 8: -2.23 4.83 -2.47; O 96: 1.80 0.40 -1.85; O 89: 0.98 3.11 -1.66; O 142: -3.73 3.34 -2.19; O 123: -1.93 0.14 1.81; O 132: -0.46 5.35 -1.44; O 108: -1.47 0.29 -2.30; O 156: -1.44 3.05 -3.64; O 102: -1.26 -2.36 -0.88; In 23: 0.18 1.52 -2.65; O 88: 0.84 2.38 1.31; O 90: 1.04 -0.42 2.63; O 101: 2.83 -0.04 0.79; O 167: -3.78 0.72 -0.46; O 172: -0.74 5.15 1.35; O 117: -3.23 3.32 1.96; Ga 40: -3.29 2.40 -3.72; O 105: 1.97 -2.88 -0.33; O 150: -0.88 -2.81 2.00; In 0: -0.87 -1.08 3.28; O 147: -3.00 6.37 -1.35; O 83: 0.74 -2.31 -2.97; Ga 59: -1.97 4.58 2.58; Ga 52: -2.06 -3.21 0.60; In 20: 1.60 5.14 -1.96", "about_this_form": ["A wider search in r²SCAN has since found a lower form at this site and charge.", "Its H is bonded as at charge +1, and metals nearby trap the two further electrons. Except in Ga-rich films with no In, such forms nearly always lie over their site's form at +1 in HSE06, even with the Fermi level at the conduction edge."], "nuclei": [{"nucleus": "²H of atom 173", "is": "an H on metal", "neighbours_(and_how_many_O_each_metal_has)": "Ga at 1.62 Å (3 O), In at 2.08 Å (5 O); nearest O at 2.61 and 2.65 Å", "C_Q_MHz": {"r²SCAN": 0.078, "LAK": 0.081, "HSE06": 0.08}, "η": {"r²SCAN": 0.1, "LAK": 0.1, "HSE06": 0.1}}, {"nucleus": "¹⁷O of atom 108", "is": "the most changed O within 4 Å", "neighbours_(and_how_many_O_each_metal_has)": "Ga at 1.85 Å (4 O), In at 2.09 Å (5 O), In at 2.17 Å (5 O)", "from_the_defect_Å": 2.74, "in_the_perfect_film": "Ga at 1.80 Å (4 O), In at 2.08 Å (6 O), In at 2.18 Å (6 O)", "moved_from_there_Å": 0.48, "in_the_perfect_film_in_r²SCAN": {"C_Q_MHz": 4.12, "η": 0.37}, "C_Q_MHz": {"r²SCAN": 5.77, "LAK": 5.41, "HSE06": 6.02}, "η": {"r²SCAN": 0.25, "LAK": 0.28, "HSE06": 0.23}}, {"nucleus": "⁷¹Ga of atom 30", "is": "the nearest metal to an H on metal", "neighbours": "O at 1.83, 1.86 and 1.89 Å; H at 1.62 Å; nearest metal Ga at 2.81 Å", "from_the_defect_Å": 1.62, "in_the_perfect_film": "O at 1.80, 1.84, 1.86 and 1.90 Å; nearest metal Zn at 2.79 Å", "moved_from_there_Å": 0.32, "in_the_perfect_film_in_r²SCAN": {"C_Q_MHz": -19.4, "η": 0.55}, "C_Q_MHz": {"r²SCAN": 15.2, "LAK": 15.4, "HSE06": 15.7}, "η": {"r²SCAN": 0.76, "LAK": 0.75, "HSE06": 0.82}}, {"nucleus": "¹¹⁵In of atom 5", "is": "a metal with a share of the trapped electrons", "neighbours": "O at 2.12, 2.15, 2.23 and 2.42 Å; nearest metal In at 2.95 Å", "from_the_defect_Å": 1.82, "in_the_perfect_film": "O at 2.08, 2.08, 2.12, 2.13 and 2.22 Å; nearest metal In at 3.14 Å", "moved_from_there_Å": 0.29, "s_electrons_gained_in_r²SCAN": 0.12, "in_the_perfect_film_in_r²SCAN": {"C_Q_MHz": 188, "η": 0.15}, "C_Q_MHz": {"r²SCAN": 237, "LAK": 238, "HSE06": 246}, "η": {"r²SCAN": 0.6, "LAK": 0.66, "HSE06": 0.62}}, {"nucleus": "¹¹⁵In of atom 1", "is": "a metal with a share of the trapped electrons", "neighbours": "O at 2.14, 2.16, 2.17 and 2.28 Å; nearest metal In at 2.95 Å", "from_the_defect_Å": 1.53, "in_the_perfect_film": "O at 2.07, 2.10, 2.14, 2.18, 2.27 and 2.29 Å; nearest metal In at 2.93 Å", "moved_from_there_Å": 0.56, "s_electrons_gained_in_r²SCAN": 0.09, "in_the_perfect_film_in_r²SCAN": {"C_Q_MHz": 96, "η": 0.65}, "C_Q_MHz": {"r²SCAN": -95, "LAK": -91, "HSE06": -101}, "η": {"r²SCAN": 0.78, "LAK": 0.84, "HSE06": 0.78}}], "other_atoms_within_4_Å": {"columns": "the atom (and its neighbours), its distance from the defect in Å, C_Q in MHz in the perfect film in r²SCAN, the same here in r²SCAN, LAK and HSE06, and η here in r²SCAN", "rows": ["In 14 (5 O and 1 H, was 6 O) 2.08 -183 211 210 224 0.89", "Zn 63 (3 O, was 4 O) 2.53 30.3 50.2 51.0 50.8 0.55", "In 8 (5 O, was 6 O) 2.60 -163 170 168 178 0.85", "O 96 (In2Zn, was In2GaZn) 2.61 -1.27 4.57 4.25 4.76 0.19", "O 89 (In3) 2.62 -4.41 5.54 5.17 5.77 0.59", "O 142 (In2Ga) 2.63 -4.28 4.08 3.87 4.28 0.69", "O 123 (In3Zn) 2.65 2.54 -3.24 -3.03 -3.42 0.71", "O 132 (In3Zn) 2.71 -1.77 -2.38 -2.25 -2.49 0.17", "O 156 (In3Ga) 2.79 -3.81 -3.52 -3.41 -3.62 0.70", "O 102 (InGa2) 2.82 4.21 4.79 4.45 5.03 0.36", "In 23 (5 O, was 6 O) 2.83 -273 -220 -219 -233 0.41", "O 88 (InGaZn) 2.84 5.14 5.18 4.84 5.40 0.47", "O 90 (InGa2) 2.86 5.04 4.60 4.24 4.87 0.37", "O 101 (In2Ga2, was InGaZn) 2.94 5.23 3.66 3.43 3.85 0.27", "O 167 (In2Ga) 3.19 5.65 5.89 5.51 6.11 0.40", "O 172 (In2Ga, was In2GaZn) 3.23 3.25 4.16 3.94 4.33 0.72", "O 117 (In2Ga2, was In2Ga) 3.32 4.36 -3.50 -3.36 -3.63 0.48", "Ga 40 (4 O) 3.42 -18.1 -14.8 -14.7 -15.2 0.93", "O 105 (In2Zn2) 3.50 -1.96 1.36 1.19 1.47 0.90", "O 150 (In2GaZn) 3.56 3.25 3.36 3.14 3.55 0.09", "In 0 (6 O, was 5 O) 3.56 323 170 169 179 0.65", "O 147 (InGaZn) 3.79 -5.07 -4.77 -4.40 -5.07 0.22", "O 83 (InGaZn) 3.83 5.26 -4.75 -4.48 -4.99 0.89", "Ga 59 (4 O) 3.84 19.2 19.2 19.4 20.0 0.40", "Ga 52 (4 O) 3.86 -18.6 -19.6 -19.5 -20.7 0.20", "In 20 (6 O) 3.97 330 234 234 246 0.80"]}, "run_times": ["r²SCAN ground state, with core levels and field gradients, in VASP, 2 runs (174 atoms): 530 to 798 s each on 16 vCPUs (AMD EPYC).", "LAK ground state, with core levels and field gradients, in VASP (174 atoms): 1,176 s on 16 vCPUs (Intel Xeon).", "HSE06 ground state, with core levels and field gradients, in VASP (174 atoms): 4,948 s on 16 vCPUs (Intel Xeon)."]}